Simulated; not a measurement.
{"property": "XPS core-level shifts at a defect", "host": "tetragonal SrTiO₃", "formula": "SrTiO3", "space_group": "I4/mcm", "defect": "Na on a site of Sr", "symbol": "Na_Sr(-1)", "charge": -1, "series": ["Core-level shifts of the host's atoms around a guest on a site of Sr in tetragonal SrTiO₃"], "method": "Every value is calculated by DFT, and not measured, in the plane-wave PAW program VASP 6.6.1. The cell has 130 sites, on a lattice from r²SCAN in our DFT code, with one mean-value k-point, a cutoff of 410 eV, a finer grid for the density than usual and the PAW files Na_pv, O, Sr_sv and Ti_sv. The start is the lowest state of this charge in an earlier search of many sites, shapes and spins, in r²SCAN and HSE06. Its relaxation is in the meta-GGA r²SCAN, as a closed shell. That state's bonds, charges and core levels are used to choose at most three atoms, within 5.5 Å of the defect. On that structure, r²SCAN, the screened hybrid HSE06 and the GGA PBEsol give each one's binding energy as the difference of two total energies (ΔSCF), without and with a whole core hole. Its electron leaves the cell, the valence electrons relax, and the atoms and the other core electrons are held. The hole has no spin, and there is no spin–orbit coupling. Such an energy holds a constant of the PAW file, so only its shift is given, from a reference in the same supercell. Our own code aligns each cell with the perfect one by its far atoms' core levels, and takes out the potential of a charged defect's images, as Kumagai and Oba's point charges (Phys. Rev. B 89, 195205) in the crystal's calculated static permittivity. Bader charges are from critic2, with the smooth valence density summed in the whole density's basins, so they can differ from all-electron ones. The warm-ups start from neutral atoms' density, which in a charged cell draws a harmless warning from VASP's mixer (BRMIX).", "definitions": "A positive shift is to a higher binding energy. It's that between two peaks of one sample, with one Fermi level, in the limit of few defects. A defect that moves the Fermi level also moves all the peaks together, which isn't counted. A charged defect's own potential is counted, with no screening by free carriers or by a nearby defect of the other sign. The initial-state part is from the Kohn–Sham core level in the ground state, and the screening part is the rest, which is negative where the electrons screen the hole better than at the reference. The final state is the one that an SCF with a closed shell reached, and there are no satellites, widths or intensities. Few atoms lie beside a dilute defect, so a shift doesn't show that its peak could be seen. A small v is a vacancy.", "lab_check": "This method missed its lab check, whose mark was a mean miss of 25%. On 36 shifts of a host's atom with one or two known bonds changed, r²SCAN's mean miss was 0.63 eV, or 56% of the measured shifts' mean size (59% in HSE06 and 52% in PBEsol). Of the 34 that were measured at 0.3 eV or more, it gave 33 the right sign and 1 almost no shift, but it gave the smaller shift of Si–H in silicon the wrong sign. All are lines of O, C, Si, Ge or As, so no metal's line was checked, and none was measured at a lone defect in a bulk crystal. They are of the same bond at a surface, at an interface or in a film, where its strain, screening and charge differ. Our shift was too large in 13 of the 14 where our defect was charged (mostly O–H), and too small in 15 of the 22 where it was neutral. On 6 shifts between two forms of a guest, mostly in heavily doped or implanted samples, r²SCAN's mean miss was 2.55 eV (89%), with every sign right. Most of that miss is from two shifts in SiO₂ between forms of opposite charge, which it made about 2.5 times too large.", "known_error": "In our tests in r²SCAN, a cell about twice as large moved 35 shifts at 16 charged defects by a mean 0.02 eV (1.5% of their mean size) and at most 0.08, and 12 shifts at 6 neutral ones by a mean 0.04 eV (6%) and at most 0.15, at a deep defect in silicon. A cutoff of 600 eV with harder PAW files for the light elements moved 20 shifts by a mean 0.01 eV (0.7%). Like atoms' core levels in the perfect cells differ by up to 0.04 eV, and mostly by under 0.01, so a shift of under 0.1 eV means little. Searching 61 defects again, with three times the random moves, found a lower state at 7 of their 183 stable charges (4%).", "notes": ["A list of an atom's neighbours stops at twelve or fourteen, and may skip mere contacts, so more atoms can lie within its range of lengths.", "Na's own line isn't given, as this defect is the reference for Na's other forms in this crystal."], "lines": [{"line": "O 1s", "atom": "O6", "which": "the O whose bonds the defect changes most, or one of several such, which is on or near a site of its own, 2.7 Å from the nearest part of the defect", "neighbours_in_r²SCAN": "2 Ti at 1.92 to 1.95 Å, 1 Na at 2.71 Å and 3 Sr at 2.73 to 2.84 Å", "Bader_charge_in_r²SCAN_e": -1.29, "against": "the line of O on the same kind of site in the perfect crystal", "shift_eV": {"r²SCAN": 0.03, "HSE06": 0.03, "PBEsol": 0.03}, "shift_from_the_mean_line_of_all_its_sites_eV": {"r²SCAN": 0.03, "HSE06": 0.02, "PBEsol": 0.03}, "agreement_between_methods": "The three methods agree that it's within 0.1 eV of zero. They span 0.00 eV.", "parts_in_r²SCAN_eV": {"initial_state": 0.06, "screening": -0.03}, "alignment_and_images_included_in_r²SCAN_eV": -0.05, "reference_sites_in_r²SCAN": [{"is_this_atom's": true, "share": 0.67, "neighbours": "2 Ti at 1.96 Å and 4 Sr at 2.67 to 2.85 Å", "Bader_charge_e": -1.31, "shift_from_the_mean_eV": 0.0}, {"share": 0.33, "neighbours": "2 Ti at 1.96 Å and 4 Sr at 2.76 Å", "Bader_charge_e": -1.31, "shift_from_the_mean_eV": 0.01}]}, {"line": "Sr 3d", "atom": "Sr17", "which": "of the Sr at and around the defect, the one with the largest initial-state shift, which is on or near a site of its own, 3.9 Å from the nearest part of the defect", "neighbours_in_r²SCAN": "12 O at 2.65 to 2.88 Å", "Bader_charge_in_r²SCAN_e": 1.63, "against": "the line of Sr in the perfect crystal", "shift_eV": {"r²SCAN": 0.05, "HSE06": 0.05, "PBEsol": 0.05}, "agreement_between_methods": "The three methods agree that it's within 0.1 eV of zero. They span 0.00 eV.", "parts_in_r²SCAN_eV": {"initial_state": 0.05, "screening": 0.0}, "alignment_and_images_included_in_r²SCAN_eV": -0.05, "reference_sites_in_r²SCAN": [{"neighbours": "12 O at 2.67 to 2.85 Å", "Bader_charge_e": 1.63}]}], "structure_in_r²SCAN": {"shape": "One Na lies on a 12-fold site of Sr, with 12 O at 2.66 to 2.92 Å.", "largest_force_eV_per_Å": 0.02, "triplet_above_the_closed_shell_at_this_structure_and_k_point_eV": 2.61, "nearest_and_most_shifted_atoms": {"columns": "atom, x, y and z (Å from the defect's middle), Bader charge (e), and initial-state shift (eV; O 1s, Sr 3d and Ti 2p) from its own site in the perfect crystal, or for one of the defect's own atoms from its reference", "rows": ["Na1 0.000 0.000 0.000 +0.90 –", "O2 1.338 1.417 -1.807 -1.29 +0.05", "O3 -2.661 0.085 0.092 -1.29 +0.04", "O4 -1.327 -1.251 -1.958 -1.30 +0.04", "O5 1.458 -1.366 -1.809 -1.30 +0.03", "O6 1.344 -1.252 1.988 -1.29 +0.06", "O7 -0.099 -2.704 0.092 -1.30 +0.02", "O8 -1.446 1.541 -1.963 -1.30 +0.04", "O9 -0.093 2.881 0.092 -1.29 +0.04", "O10 2.901 0.092 0.093 -1.30 +0.03", "O11 -1.337 1.432 2.151 -1.29 +0.05", "O12 1.459 1.538 2.008 -1.29 +0.05", "O13 -1.440 -1.365 2.148 -1.30 +0.04", "Ti14 0.002 -2.677 -1.889 +2.30 +0.01", "Ti15 -2.734 0.060 -1.877 +2.31 +0.01", "Ti16 2.740 0.056 -1.882 +2.30 +0.00", "Sr17 -2.742 2.813 0.070 +1.63 +0.05", "Sr18 2.752 2.811 0.069 +1.63 +0.05", "Sr19 0.006 0.069 3.963 +1.63 +0.05"]}, "primitive_cell_Å": ["-5.5178 0.0000 0.0000", "0.0000 -5.5178 0.0000", "2.7589 2.7589 3.9129"], "supercell_matrix": [[-2, 1, 0], [-1, -1, 1], [2, 1, 3]], "nearest_image_Å": 12.3}, "run_times": ["r²SCAN relaxation in VASP, with core levels and a triplet's single point (130 atoms): 1,566 s on 16 vCPUs (AMD EPYC).", "r²SCAN relaxation of the perfect cell in VASP, with core levels (130 atoms): 394 s on 16 vCPUs (AMD EPYC).", "r²SCAN single point in VASP, and its Bader charges in critic2, 2 runs (130 atoms): 221 to 337 s each on 16 vCPUs (Intel Xeon).", "r²SCAN single points without a core hole and with each, in VASP, from a semilocal warm-up, 3 runs (130 atoms): 445 to 882 s each on 16 vCPUs (AMD EPYC).", "HSE06 single point without a core hole, in VASP, from a semilocal warm-up, 2 runs (130 atoms): 1,125 to 1,545 s each on 16 vCPUs (AMD EPYC).", "HSE06 single point with a core hole, in VASP, from a semilocal warm-up, 5 runs (130 atoms): 1,174 to 1,703 s each on 16 vCPUs (AMD EPYC, Intel Xeon).", "PBEsol single points without a core hole and with each, in VASP, from a semilocal warm-up, 3 runs (130 atoms): 249 to 378 s each on 16 vCPUs (AMD EPYC).", "PBEsol single point without a core hole, in VASP, from a semilocal warm-up (130 atoms): 111 s on 16 vCPUs (AMD EPYC)."]}